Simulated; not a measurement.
{"formula": "Ag2MnTi2S6", "space_group": "P-31m", "property": "relaxed structure and formation energy", "method": {"name": "r²SCAN", "program": "dft", "known_error": "On compounds other than oxides and halides in our tests, it missed measured formation enthalpies by 0.06 eV per atom and volumes by 1.6% on average. Its competing phases and elements may have used one too. Put on one zero, their energies agreed within 0.13 meV per atom in nine of ten, but about one magnetic run in fifty ended in another state."}, "notes": ["A learned potential took the relaxation's first steps, and DFT finished it. No distortion of lower symmetry was looked for, except any that an order of spins or orbitals brings, so the crystal may be unstable against one.", "The hull is built from a list of measured and predicted phases of these elements, in the same method. Most of those were relaxed by a learned potential and then loosely by DFT, which in a few left the potential's cell as it was.", "In our tests the cohesive energies of 22 transition metals missed by 0.4 eV per atom on average, and a compound carries its elements' errors in proportion.", "Our list of phases has no other structure of this formula, so none was compared.", "Its gap is called direct or indirect in the zone of the magnetic cell, which is twice as large as the crystal's primitive cell and folds its bands.", "r²SCAN can choose the wrong magnetic order, or give one to a crystal that really has none."], "caution": "Some of these results are doubtful; see the notes after them.", "values": {"formation_energy_eV_per_atom": -1.025, "energy_above_hull_meV_per_atom": 30, "cohesive_energy_eV_per_atom": 4.3, "band_gap_eV": 0.29, "gap_is_direct": false, "least_direct_gap_eV": 0.54, "density_g_per_cm3": 4.41, "volume_Å3_per_atom": 19.12, "magnetic_order": "antiferromagnetic", "kind_of_order_is_decided_in_this_method": true, "net_moment_μB_per_formula_unit": 0.0, "dimensions_of_bonding": 3, "is_polar": false, "nearest_neighbours_Å": {"Ti–S": 2.46, "Mn–S": 2.51, "Ag–S": 2.73}, "neighbours": {"Ag": "6 S at 2.73 Å and 2 Ti at 3.20 Å [AgS₆ octahedron, angles 80 to 101°]", "Mn": "6 S at 2.51 Å [MnS₆ octahedron]", "Ti": "6 S at 2.46 Å and 2 Ag at 3.20 Å [TiS₆ octahedron]", "S": "2 Ti at 2.46 Å, 1 Mn at 2.51 Å and 2 Ag at 2.73 Å"}, "shortest_distances_of_other_pairs_Å": {"Ag–Ag": 3.55, "Mn–Ti": 3.55, "Ti–Ti": 3.55}, "lowest_mixture_of_other_formulas": [{"formula": "TiS2", "space_group": "P-3m1", "share_of_atoms": 0.545, "formation_energy_eV_per_atom": -1.498, "structure_is_from": "the Materials Project"}, {"formula": "Ag2S", "space_group": "Cmcm", "share_of_atoms": 0.273, "formation_energy_eV_per_atom": -0.125, "structure_is_from": "the Materials Project"}, {"formula": "MnS", "space_group": "F-43m", "share_of_atoms": 0.182, "formation_energy_eV_per_atom": -1.12, "structure_is_from": "the Materials Project"}], "energy_above_that_mixture_meV_per_atom": 30}, "structure": {"cell": {"a": 6.156, "c": 6.41}, "sites": [["Ag", "2c", "1/3", "2/3", 0], ["Mn", "1b", 0, 0, 0.5], ["Ti", "2d", "1/3", "2/3", 0.5], ["S", "6k", 0.3399, 0, 0.2846]], "relaxed_in": "r²SCAN", "before_relaxation": {"source": "a calculated one from the Alexandria database", "space_group": "C2/m", "cell": {"a": 5.823, "b": 10.239, "c": 7.58, "beta": 98.8}, "sites": [["Ag", "4g", 0, 0.1535, 0], ["Mn", "2c", 0, 0, 0.5], ["Ti", "4h", 0, 0.3441, 0.5], ["S", "4i", 0.3593, 0, 0.6926], ["S", "8j", 0.1193, 0.1618, 0.3159]]}}, "notes_on_the_results": {"notes": ["The crystal's relaxation moved far from the starting structure.", "The crystal's relaxation began in space group C2/m with 11 atoms in the primitive cell, and ended within 0.03 Å of the higher symmetry of space group P-31m.", "Through its 6 S, Ag shares faces with 2 Ti, edges with 3 Ag, and corners with 6 Mn and 6 Ti. Through its 6 S, Mn shares edges with 6 Ti, and corners with 12 Ag. Through its 6 S, Ti shares faces with 2 Ag, edges with 3 Mn and 3 Ti, and corners with 6 Ag.", "The formation energy is relative to fcc Ag, antiferromagnetic δ-Mn (lower in r²SCAN than its usual form), ω-Ti (lower in r²SCAN than its usual form) and orthorhombic S₈.", "The MnS in the mixture lies 45 meV per atom below its usual form, which is in space group Fm-3m (COD 9008675).", "Calculated moments can open a gap as narrow as this crystal's in one that is really a metal, as r²SCAN's do in TaSe₂, though a real gap may also be wider."]}, "run_times": {"relaxation_and_ground_state": ["The learned potential PET-OMat, first guess at the structure, which DFT may not use (11 atoms): 12 s on 4 vCPUs (AMD EPYC).", "r²SCAN single point, 3 runs (11 atoms, spin-polarised): from 13 s (45 k-points) to 23 s (96 k-points, light settings) on 4 vCPUs (AMD EPYC), summing to 59 s.", "r²SCAN single point, 10 runs (spin-polarised): from 11 s (22 atoms, 48 k-points, light settings) to 30 s (22 atoms, 120 k-points, light settings) on 16 vCPUs (AMD EPYC), summing to 2.9 min.", "r²SCAN relaxation, 5 runs (spin-polarised): from 13 s (11 atoms, 180 k-points, 2 steps) to 1.7 min (11 atoms, 180 k-points, 20 steps) on 16 vCPUs (AMD EPYC), summing to 3.0 min.", "r²SCAN single point (22 atoms, 120 k-points, spin-polarised, light settings): 50 s on 16 vCPUs (AMD EPYC).", "r²SCAN single point with band energies, 2 runs (22 atoms, 96 k-points, spin-polarised): 23 s (bands at 26 k-points) and 55 s (bands at 104 k-points) on 16 vCPUs (AMD EPYC).", "Together these used 2.2 vCPU-hours."]}}